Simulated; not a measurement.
{"fragment": "CH2C(NH2)NH2", "formula": "C2H6N2", "face": "NiSi(111)", "about": "Part of a network of reactions for the thermal atomic layer deposition of NiSi on itself. The slab was cut from the crystal at rev-vdW-DF2's lattice (a = 5.156, b = 3.364, c = 5.600 Å), and is 8.2 Å thick, with its lowest 57% of atoms held and Ni and Si outermost. In rev-vdW-DF2 it had the lowest surface energy, by only 1 to 3%, of 39 endings of 9 low-index faces that aren't polar, each in its smallest cell, at chemical potentials midway between those of the film's equilibria with its two neighbouring solids. In rev-vdW-DF2's tests of this slab with Cl, CO and an adatom, a finer k-mesh than the energies' moved an energy of adsorption by up to 0.01 eV (0.8%), a wider cell (where the site was the same) by 0.009 eV (0.7%), and more held layers by 0.03 eV (2.3%), where the percentages are of those energies' mean size.", "method": "Plane-wave PAW DFT. rev-vdW-DF2 made the structures and vibrations, from starts that learned potentials proposed, and r²SCAN+rVV10, optB88-vdW and RPBE are single points on those structures. optB88-vdW is close kin to rev-vdW-DF2, so their agreement shows little, and RPBE has no dispersion, so it binds large fragments too weakly. A star marks what is adsorbed. Each fragment is alone in its cell on a clean face, where a film that grows is crowded and rough. Energies are electronic, with no zero-point energy unless they say so. The slab is Ni42Si48, with its lowest 51 atoms held, in a cell of 1.16 nm² by 25 Å, with a dipole correction. Its k-mesh is 2×2 shifted for structures and 3×3 shifted for energies, which are extrapolated from a Gaussian smearing of 0.2 eV. Each energy had a search for lower electronic states. rev-vdW-DF2's also tested for a magnet, and the other methods have spin only where it found one. Free molecules and solids were relaxed in rev-vdW-DF2 too, in cells and meshes of their own, and each method has one cutoff for them and the slab. Atoms count as bonded within 1.22 times the sum of their covalent radii plus 0.1 Å, and hollows of different stacking aren't told apart. Wavenumbers are with the slab held still, so by the reduced mass the stretch of a bond to one of its atoms is too low, by up to about half where that atom is much the lighter.", "search": "The learned potential PET-MAD relaxed 112 starts, which were made by docking it at random sites. It then tried 64 changes to the lowest. Another learned potential relaxed 144 more starts. DFT relaxed 4 of the proposed structures.", "known_errors": ["Against 9 binding energies of H, O and small molecules on Ru, Rh and Ir, derived from measurements, the mean absolute error was 0.33 eV (29% of the mean size) in rev-vdW-DF2, 0.49 (43%) in r²SCAN+rVV10, 0.33 (29%) in optB88-vdW and 0.29 (25%) in RPBE. In rev-vdW-DF2, all of them were too strong. RPBE's error is mostly that of NH₃ and two alkanes, which it binds too weakly or not at all. In rev-vdW-DF2, 7 differences between them of over 0.2 eV (0.61 on average) were 25% off, and 100% had the right sign. So rev-vdW-DF2 missed our pass mark (0.2 eV and 25%, with differences under 50% off and 85% right in sign). Trends between faces are barely tested. No measured case had a halogen, a precursor or a large ligand, or was on Mo or a compound.", "A random 75 early fragments were searched again, about three times as hard and from another seed. In rev-vdW-DF2 that found a state over 0.1 eV lower (3% of a mean formation energy) in 6 of them, by at most 0.8 eV. The larger ones among them had had about 50 to 65 starts on PET-MAD, where later ones have 112."], "adsorption_energy_eV": {"reaction": "CH2C(NH2)NH2(g) → CH2C(NH2)NH2*", "rev-vdW-DF2": -2.22, "r²SCAN+rVV10": -2.58, "optB88-vdW": -2.18, "RPBE": -1.13, "range": "1.45 eV, 72% of their mean size (0.40 eV without RPBE)", "signs": "agree"}, "formation_energy_eV": {"reaction": "2 CH4(g) + 2 NH3(g) → CH2C(NH2)NH2* + 4 H2(g)", "rev-vdW-DF2": 0.98, "r²SCAN+rVV10": 1.01, "optB88-vdW": 0.99, "RPBE": 2.49, "range": "1.51 eV, 110% of their mean size (0.03 eV without RPBE)", "signs": "agree"}, "desorption": {"about": "Whole, by detailed balance with an ideal gas, assuming that every collision sticks with no barrier, on 15 sites a nm². It may react sooner. The adsorbate's atoms vibrate harmonically on a rigid slab, with imaginary modes and those under 50 cm⁻¹ raised to that, which understates the entropy of what is loosely bound.", "°C": [200, 300, 400], "rev-vdW-DF2_zero_point_change_on_adsorbing_eV": 0.06, "free_energy_of_adsorption_at_10_Pa_eV": {"rev-vdW-DF2": [-0.81, -0.52, -0.24], "r²SCAN+rVV10": [-1.16, -0.88, -0.59], "optB88-vdW": [-0.77, -0.48, -0.2], "RPBE": [0.28, 0.57, 0.85]}, "log10_rate_constant_per_s": {"rev-vdW-DF2": [-4.6, -0.6, 2.2], "r²SCAN+rVV10": [-8.4, -3.7, -0.5], "optB88-vdW": [-4.2, -0.3, 2.5], "RPBE": [7.0, 9.0, 10.3], "range": [15.4, 12.7, 10.8], "range_without_RPBE": [4.2, 3.4, 3.0]}}, "in_rev-vdW-DF2": {"bonded": "C to 1 Si (×2); N to 1 Si", "bonds_to_the_slab_Å": {"C1–Si(s)": [1.93], "C4–Si(s)": [2.01], "N5–Si(s)": [1.95]}, "own_bonds_Å": {"C1–C4": 1.53, "C4–N5": 1.54, "C4–N8": 1.44}, "bader_charge_e": -1.24, "bader_charges_e": {"C1": -0.61, "C4": 0.06, "N5": -1.2, "N8": -1.01}, "work_function_eV": {"clean": 4.92, "with_it": 4.11}, "largest_move_of_a_slab_atom_Å": 0.41, "wavenumbers_cm-1": "122 160 166 178 260 338 366 455 564 642 677 680 737 811 929 1051 1066 1098 1160 1193 1268 1383 1526 1593 2907 2970 3247 3324 3329 3470", "poses_and_their_eV_above_it_on_the_structures_mesh": [["C to 1 Si (×2); N to 1 Si", 0.0], ["C to 1 Si (×2); N to 1 Si", 0.13], ["C to 1 Si", 0.24], ["C to 1 Si", 0.31]], "structure_Å": "C1 0.00 0.00 1.69; H2 0.60 -0.46 2.50; H3 -0.19 1.05 1.98; C4 -1.35 -0.71 1.53; N5 -1.11 -2.22 1.45; H6 -0.47 -2.52 2.21; H7 -2.02 -2.67 1.63; N8 -2.24 -0.47 2.64; H9 -3.21 -0.38 2.34; H10 -1.98 0.37 3.16; Si(s) 0.96 0.08 0.02; Si(s) -2.18 -0.34 -0.26; Si(s) -0.44 -2.78 -0.29"}, "run_times": ["a search for a fragment's poses with the learned potential PET-MAD (100 atoms): 561 s on 16 vCPUs (Intel Xeon).", "relaxations with a learned potential, and not DFT (100 atoms): 24 s on one shared H100.", "rev-vdW-DF2 relaxation of a slab, 5 runs (90 to 100 atoms): 40 to 636 s each on 16 vCPUs (AMD EPYC, Intel Xeon).", "rev-vdW-DF2 single point on a slab, with a search for lower electronic states, 3 runs (90 to 100 atoms): 27 to 1,278 s each on 16 vCPUs (AMD EPYC, Intel Xeon).", "r²SCAN+rVV10 single point on a slab, with a search for lower electronic states, 2 runs (90 to 100 atoms): 126 to 223 s each on 16 vCPUs (AMD EPYC, Intel Xeon).", "optB88-vdW single point on a slab, with a search for lower electronic states, 2 runs (90 to 100 atoms): 44 to 218 s each on 16 vCPUs (AMD EPYC, Intel Xeon).", "RPBE single point on a slab, with a search for lower electronic states, 2 runs (90 to 100 atoms): 29 to 107 s each on 16 vCPUs (AMD EPYC, Intel Xeon).", "rev-vdW-DF2 force constants of an adsorbate by finite differences in the DFT code, 2 runs (100 atoms): 603 to 1,305 s each on 16 vCPUs (Intel Xeon)."]}